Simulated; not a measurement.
{"formula": "Y2NiZn", "space_group": "P2_1/m", "property": "relaxed structure and formation energy", "method": {"name": "r²SCAN", "program": "dft", "known_error": "On alloys and other crystals with few anions or none in our tests, it missed measured formation enthalpies by 0.05 eV per atom and volumes by 1.5% on average. Its competing phases and elements may have used any of our builds. Put on one zero, their energies agreed within 0.13 meV per atom in nine of ten, but about one magnetic run in fifty ended in another state."}, "notes": ["A learned potential took the relaxation's first steps, and DFT finished it. No distortion of lower symmetry was looked for, except any that an order of spins or orbitals brings, so the crystal may be unstable against one.", "The hull is built from a list of measured and predicted phases of these elements, in the same method. Most of those were relaxed by a learned potential and then loosely by DFT, which in a few left the potential's cell as it was.", "In our tests the cohesive energies of 22 transition metals missed by 0.4 eV per atom on average, and a compound carries its elements' errors in proportion.", "The states at the Fermi level are averaged over about 0.1 eV.", "A label such as Y1 counts that element's sites, in the structure's order.", "The formation energy is relative to hcp Y (ferromagnetic in r²SCAN, unlike the real metal; the moments lower that metal by about 40 meV per Y atom), ferromagnetic fcc Ni and hcp Zn.", "Our list of phases has no other structure of this formula, so none was compared."], "structure": {"cell": {"a": 5.817, "b": 4.401, "c": 7.315, "beta": 112.75}, "sites": [["Y", "2e", 0.1778, 0.25, 0.4178], ["Y", "2e", 0.7166, 0.25, 0.9285], ["Ni", "2e", 0.1642, 0.25, 0.7893], ["Zn", "2e", 0.6298, 0.25, 0.2917]], "relaxed_in": "r²SCAN", "before_relaxation": {"source": "a calculated one from the Alexandria database", "space_group": "P2_1/m", "cell": {"a": 5.787, "b": 4.415, "c": 7.398, "beta": 112}, "sites": [["Y", "2e", 0.1801, 0.25, 0.4181], ["Y", "2e", 0.7209, 0.25, 0.9289], ["Ni", "2e", 0.1602, 0.25, 0.7891], ["Zn", "2e", 0.6282, 0.25, 0.2907]]}}, "values": {"formation_energy_eV_per_atom": -0.351, "energy_above_hull_meV_per_atom": 28, "cohesive_energy_eV_per_atom": 3.94, "band_gap_eV": 0.0, "states_at_fermi_level_per_eV_per_atom": 0.84, "unenhanced_sommerfeld_coefficient_mJ_per_K2_per_mol_of_atoms": 1.97, "density_g_per_cm3": 5.81, "volume_Å3_per_atom": 21.58, "magnetic_order": "none", "dimensions_of_bonding": 3, "is_polar": false, "nearest_neighbours_Å": {"Ni–Zn": 2.68, "Y–Ni": 2.75, "Y–Zn": 2.89}, "neighbours": {"Y1": "3 Ni (1 at 2.75 and 2 at 2.96 Å), 4 Zn (3 at 2.96 and 1 at 3.10 Å) and 5 Y (2 at 3.53, 1 at 3.55 and 2 at 3.58 Å)", "Y2": "3 Zn (1 at 2.89 and 2 at 3.00 Å), 4 Ni (2 at 2.91, 1 at 2.97 and 1 at 3.14 Å) and 3 Y (1 at 3.55 and 2 at 3.58 Å)", "Ni": "2 Zn at 2.68 Å and 7 Y at 2.75 to 3.14 Å", "Zn": "2 Ni at 2.68 Å and 7 Y at 2.89 to 3.10 Å"}, "lowest_mixture_of_other_formulas": [{"formula": "YNi", "space_group": "Pnma", "share_of_atoms": 0.5, "formation_energy_eV_per_atom": -0.374, "structure_is_from": "the Materials Project"}, {"formula": "YZn", "space_group": "Pm-3m", "share_of_atoms": 0.5, "formation_energy_eV_per_atom": -0.385, "structure_is_from": "the Materials Project"}], "energy_above_that_mixture_meV_per_atom": 28}, "notes_on_the_results": {"notes": ["The relaxed crystal is itself among the listed phases, one from Alexandria.", "No lower state came from starting with parallel or opposed spins."]}, "run_times": {"relaxation_and_ground_state": ["The learned potential PET-OMat, first guess at the structure, which DFT may not use (8 atoms): 9 s on 4 vCPUs (AMD EPYC).", "r²SCAN single point, 17 runs: from 7 s (8 atoms, 200 k-points, light settings) to 79 s (8 atoms, 200 k-points, spin-polarised, light settings) on 4 vCPUs, summing to 11 min.", "r²SCAN relaxation (8 atoms, 240 k-points, 6 steps): 38 s on 4 vCPUs (Intel Xeon Platinum 8488C).", "r²SCAN single point with band energies (8 atoms, 270 k-points, bands at 366 k-points): 58 s on 4 vCPUs (Intel Xeon Platinum 8124M).", "Together these used 50 vCPU-minutes."]}}